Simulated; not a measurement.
{"formula": "Sr3(PO4)2", "space_group": "R-3m", "property": "the elastic constants, and the bulk, shear and Young's moduli", "method": {"name": "small strains, starting from the crystal as relaxed in BEEF-vdW", "program": "VASP 6.6.1", "run_in": "BEEF-vdW", "as_run": ["VASP strained the relaxed crystal, in BEEF-vdW."], "in_general": "The cell is strained slightly along each independent direction, its atoms are relaxed, and the elastic constants are read from the stresses, in the ground state's own method and magnetic order. The moduli are Hill's means for a dense polycrystal at 0 K. They say how a perfect crystal gives at first, and nothing of when it yields or breaks. Our DFT code, VASP or ABINIT gives the forces and stresses, and our own scripts fit the constants to them. Outside our DFT code they also relax the atoms, and they correct VASP's stress for its cutoff."}, "notes": ["VASP strained the relaxed crystal, in BEEF-vdW."], "structure": {"cell": {"a": 5.475, "c": 20.093}, "sites": [["Sr", "3a", 0, 0, 0], ["Sr", "6c", 0, 0, 0.2078], ["P", "6c", 0, 0, 0.4065], ["O", "6c", 0, 0, 0.3299], ["O", "18h", 0.1549, 0.8451, 0.5673]], "relaxed_in": "BEEF-vdW", "starting_structure": "a measured one from the Crystallography Open Database"}, "values": {"bulk_modulus_in_GPa": 76, "shear_modulus_in_GPa": 37, "Young's_modulus_in_GPa": 95}, "notes_on_the_results": {"notes": ["Elastic constants in GPa (atoms relaxed under strains of about 1%, x along a and y in the plane of a and b): C₁₁ = 130, C₁₂ = 56.3, C₁₃ = 38.9, C₃₃ = 155, C₄₄ = 34.0, C₁₄ = −12.1.", "A polycrystal, by Hill's mean: bulk modulus 75.9 GPa, shear modulus 37.0 GPa, Young's modulus 95.5 GPa, Poisson's ratio 0.29."]}, "run_times": {"this_calculation": ["The learned potential PET-OMat, finite-difference Hessian to precondition DFT's relaxation, 5 runs (13 atoms): 8 to 13 s each on 4 vCPUs (AMD EPYC), summing to 56 s.", "VASP, BEEF-vdW relaxation in a fixed cell for the elastic constants, 5 runs (13 atoms, 128 k-points): from 2.5 min (2 steps) to 10 min (5 steps) on 16 vCPUs, summing to 32 min.", "Together these used 8.6 vCPU-hours."]}}